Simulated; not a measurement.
{"formula": "TaBr2F2", "space_group": "Immm", "property": "effective masses", "method": {"name": "r²SCAN+rVV10 without spin–orbit coupling or phonons, as the bare bands' conductivity masses, averaged over each edge's carriers at 300 K", "program": "The DFT code and BoltzTraP2 26.3.1"}, "notes": ["A carrier's mass is the harmonic mean over directions.", "The distance to the next band is the least at one k-point, among the states within 0.1 eV of the edge.", "Spin–orbit coupling on its heavy atoms can change the masses markedly.", "Values are capped at 50 mₑ. A heavier mass is only rough, and the interpolation's noise can make it far too light.", "Coordinates of k are in the reciprocal axes of the conventional cell.", "The remaining notes are on the crystal's structure and ground state.", "The gap of a halide in r²SCAN+rVV10 is typically 25 to 35% too narrow, by our tests."], "caution": "Some of these results are doubtful; see the notes after them.", "structure": {"cell": {"a": 6.923, "b": 7.771, "c": 7.871}, "sites": [["Ta", "4e", 0.2136, 0, 0], ["Br", "4i", 0, 0, 0.2651], ["Br", "4j", 0.5, 0, 0.2245], ["F", "8n", 0.2261, 0.2415, 0]], "relaxed_in": "r²SCAN+rVV10", "starting_structure": "a calculated one from the Open Quantum Materials Database"}, "values": {"electron_mass_mₑ": 4.1, "electron_masses_by_direction_mₑ": {"along c": 2.7, "along b": 4.6, "along a": 6.6}, "electron_density_of_states_mass_mₑ": 5.3, "effective_density_of_conduction_states_at_300_K_per_cm3": 3e+20, "conduction_bottom_at": "Γ", "distance_to_the_next_conduction_band_eV": 0.34, "hole_mass_mₑ": 4.5, "hole_masses_by_direction_mₑ": {"along c": 2.2, "along a": 4.5, "along b": "over 50"}, "hole_density_of_states_mass_mₑ": 10, "effective_density_of_valence_states_at_300_K_per_cm3": 8.1e+20, "valence_top_at": "zone-boundary point k = (0, 0.5, 0.5)", "distance_to_the_next_valence_band_eV": 1.34}, "ground_state": {"method": "r²SCAN+rVV10", "program": "dft", "energy_above_hull_meV_per_atom": 0, "magnetic_order": "none"}, "notes_on_the_results": {"notes": ["Holes, whose edge lies at the zone-boundary point k = (0, 0.5, 0.5): 2.23 mₑ along c, 4.54 along a and 930 along b, with a harmonic mean of 4.48. Their density-of-states mass, with all bands and valleys, is 10.2 mₑ. At the edge's own wavevector, the next band lies 1.83 eV lower. Among the states within 0.1 eV of the edge, that vertical distance falls to about 1.34 eV."], "on_the_method": {"known_error": "We have no test on bands as narrow as its electrons' and holes', whose masses depend strongly on the functional, and whose real carriers often hop as small polarons."}}, "run_times": {"this_property": ["r²SCAN+rVV10 single point with band energies, 3 runs (10 atoms, 45 k-points): from 5 s (bands at 2 k-points) to 12 s (bands at 65 k-points) on 4 vCPUs, summing to 29 s.", "r²SCAN+rVV10 single point with band energies, 3 runs (10 atoms, 45 k-points): from 11 s to 17 s (both of those: bands at 320 k-points) on 16 vCPUs (AMD EPYC), summing to 40 s.", "BoltzTraP2, band interpolation and Boltzmann transport (10 atoms, 3 bands, 361 irreducible k-points): 4 s on 4 vCPUs (Intel Xeon).", "Together these used 13 vCPU-minutes."]}}